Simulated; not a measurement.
{"formula": "C16H16BrNO", "space_group": "P2_1", "property": "relaxed structure and formation energy", "method": {"name": "r²SCAN+rVV10", "program": "dft", "known_error": "On molecular and organic crystals with hydrogen in our tests, none with a Hubbard U, it put 14 formation energies 0.1 eV per atom below their measured enthalpies, and made volumes 5% too small, on average. Its competing phases and elements may have used any of our builds. Put on one zero, their energies agreed within 0.13 meV per atom in nine of ten, but about one magnetic run in fifty ended in another state."}, "notes": ["The hull is built from a list of measured and predicted phases of these elements, in the same method. Most of those were relaxed by a learned potential and then loosely by DFT, which in a few left the potential's cell as it was.", "The formation energy leaves out zero-point energy, which matters with so much hydrogen, and in our tests those of compounds rich in N–H bonds lay 0.06 to 0.19 eV per atom below their measured enthalpies.", "The cohesive energy is relative to free atoms, and not to free molecules.", "An organic compound can lie far above the hull and still keep, since its bonds change only over high barriers.", "The groups are judged by their atoms' distances, and leave out bonds to metals.", "A label such as C1 counts that element's sites, in the structure's order.", "The formation energy is relative to graphite, H₂ molecules, O₂ molecules, N₂ molecules and solid Br₂.", "Our list of phases has no other structure of this formula, so none was compared.", "In a crystal of molecules, the gap in r²SCAN+rVV10 was typically 35 to 45% narrower than by G₀W₀ in our tests."], "structure": {"cell": {"a": 6.682, "b": 9.632, "c": 10.451, "beta": 93.75}, "sites": [["C", "2a", 0.0222, 0, 0.3292], ["C", "2a", 0.0198, 0.9652, 0.03], ["C", "2a", 0.079, 0.1389, 0.3442], ["C", "2a", 0.1185, 0.9011, 0.409], ["C", "2a", 0.1494, 0.5204, 0.8962], ["C", "2a", 0.1526, 0.4572, 0.7615], ["C", "2a", 0.2262, 0.1774, 0.4377], ["C", "2a", 0.2656, 0.9394, 0.5027], ["C", "2a", 0.3193, 0.0782, 0.5178], ["C", "2a", 0.3209, 0.0456, 0.9233], ["C", "2a", 0.3347, 0.5313, 0.2123], ["C", "2a", 0.349, 0.4973, 0.7036], ["C", "2a", 0.3876, 0.9176, 0.8793], ["C", "2a", 0.398, 0.6592, 0.1686], ["C", "2a", 0.4306, 0.1654, 0.8989], ["C", "2a", 0.4399, 0.4109, 0.1882], ["H", "2a", 0.0061, 0.219, 0.2846], ["H", "2a", 0.0748, 0.793, 0.3994], ["H", "2a", 0.1082, 0.1637, 0.005], ["H", "2a", 0.1454, 0.6334, 0.8915], ["H", "2a", 0.1474, 0.3441, 0.7712], ["H", "2a", 0.2659, 0.2861, 0.4489], ["H", "2a", 0.2892, 0.4919, 0.9501], ["H", "2a", 0.3055, 0.8244, 0.8983], ["H", "2a", 0.3372, 0.8607, 0.5643], ["H", "2a", 0.3131, 0.7524, 0.1857], ["H", "2a", 0.3579, 0.6099, 0.6915], ["H", "2a", 0.3587, 0.4508, 0.6092], ["H", "2a", 0.381, 0.2644, 0.9347], ["H", "2a", 0.3883, 0.3114, 0.2216], ["H", "2a", 0.4331, 0.109, 0.5908], ["H", "2a", 0.4797, 0.4643, 0.7646], ["O", "2a", 0.0369, 0.8399, 0.0085], ["N", "2a", 0.15, 0.063, 0.9922], ["Br", "2a", 0.1029, 0.5217, 0.3077]], "relaxed_in": "r²SCAN+rVV10", "before_relaxation": {"source": "a measured one from the Crystallography Open Database", "space_group": "P2_1", "cell": {"a": 6.775, "b": 9.746, "c": 10.557, "beta": 93.53}, "sites": [["C", "2a", 0.0177, 0, 0.3283], ["C", "2a", 0.0224, 0.9676, 0.0327], ["C", "2a", 0.0751, 0.1368, 0.3461], ["C", "2a", 0.1121, 0.9001, 0.4045], ["C", "2a", 0.1475, 0.5239, 0.8956], ["C", "2a", 0.1551, 0.4604, 0.7626], ["C", "2a", 0.2208, 0.1721, 0.4392], ["C", "2a", 0.2572, 0.9348, 0.4975], ["C", "2a", 0.31, 0.0711, 0.5158], ["C", "2a", 0.3184, 0.0469, 0.9221], ["C", "2a", 0.3429, 0.5312, 0.2123], ["C", "2a", 0.3498, 0.5016, 0.7065], ["C", "2a", 0.3811, 0.9196, 0.8787], ["C", "2a", 0.4039, 0.6576, 0.1685], ["C", "2a", 0.4274, 0.1645, 0.8987], ["C", "2a", 0.4482, 0.4123, 0.1889], ["H", "2a", 0.0142, 0.2063, 0.2942], ["H", "2a", 0.0765, 0.8065, 0.3925], ["H", "2a", 0.11, 0.1488, 0.003], ["H", "2a", 0.1332, 0.6246, 0.8875], ["H", "2a", 0.1545, 0.3583, 0.7721], ["H", "2a", 0.2591, 0.2653, 0.4504], ["H", "2a", 0.2737, 0.505, 0.9449], ["H", "2a", 0.3084, 0.8388, 0.8949], ["H", "2a", 0.3201, 0.8653, 0.5486], ["H", "2a", 0.3308, 0.7383, 0.1844], ["H", "2a", 0.3553, 0.6017, 0.6983], ["H", "2a", 0.3573, 0.4595, 0.6226], ["H", "2a", 0.3852, 0.2507, 0.9293], ["H", "2a", 0.4042, 0.3263, 0.2188], ["H", "2a", 0.4072, 0.0954, 0.5806], ["H", "2a", 0.4612, 0.4701, 0.7626], ["O", "2a", 0.0427, 0.8442, 0.0154], ["N", "2a", 0.1472, 0.0651, 0.991], ["Br", "2a", 0.1141, 0.5195, 0.3072]]}}, "values": {"formation_energy_eV_per_atom": -0.106, "energy_above_hull_meV_per_atom": 180, "cohesive_energy_eV_per_atom": 4.96, "band_gap_eV": 3.63, "gap_is_direct": true, "least_direct_gap_eV": 3.63, "density_g_per_cm3": 1.57, "volume_Å3_per_atom": 9.59, "magnetic_order": "none", "covalent_groups_of_non_metals_per_formula_unit": {"C16H16BrNO": 1}, "dimensions_of_bonding": 0, "is_polar": true, "nearest_neighbours_Å": {"H–N": 1.02, "C–H": 1.08, "C–O": 1.23, "C–C": 1.39, "C–Br": 1.9}, "neighbours": {"C1": "3 C (2 at 1.40 and 1 at 1.51 Å)", "C2": "1 O at 1.23 Å, 1 N at 1.36 Å and 1 C at 1.51 Å", "C3, C4, C7, C8, C9, C13, C14, C15 and C16": "1 H at 1.08 to 1.09 Å and 2 C at 1.39 to 1.40 Å (C–C–C 119 to 121°)", "C5": "2 H at 1.09 Å (107° apart) and 2 C at 1.51 and 1.53 Å (C–C–C 113°)", "C6": "1 H at 1.10 Å and 3 C (1 at 1.51 and 2 at 1.53 Å)", "C10": "2 C at 1.40 Å and 1 N at 1.40 Å", "C11": "2 C at 1.39 Å (121° apart) and 1 Br at 1.90 Å", "C12": "3 H at 1.09 Å and 1 C at 1.53 Å", "H1, H2, H4, H5, H6, H7, H8, H9, H10, H11, H12, H13, H14, H15 and H16": "1 C at 1.08 to 1.10 Å", "H3": "1 N at 1.02 Å, facing 1 O at 1.96 Å (N–H···O 163°)", "O": "1 C at 1.23 Å", "N": "1 H at 1.02 Å and 2 C at 1.36 and 1.40 Å (C–N–C 129°)", "Br": "1 C at 1.90 Å"}, "lowest_mixture_of_other_formulas": [{"formula": "C", "share_of_atoms": 0.386}, {"formula": "CH4", "space_group": "I-43m", "share_of_atoms": 0.357, "formation_energy_eV_per_atom": -0.258, "structure_is_from": "the Materials Project"}, {"formula": "NH4Br", "space_group": "P-43m", "share_of_atoms": 0.171, "formation_energy_eV_per_atom": -0.6, "structure_is_from": "the Materials Project"}, {"formula": "H2O", "space_group": "R-3", "share_of_atoms": 0.086, "formation_energy_eV_per_atom": -1.067, "structure_is_from": "the Materials Project"}], "energy_above_that_mixture_meV_per_atom": 180}, "measured": ["Measured at 100 K: a = 6.775 Å, b = 9.746 Å, c = 10.557 Å and β = 93.53° (Li et al., Journal of the American Chemical Society, 2014; COD 4122665). The relaxed volume is 3.5% smaller. In the measured cell, the relaxed fractional coordinates put every atom but H within 0.10 Å of its measured place, and every H within 0.24 Å. A measured place of H is often rough, above all where it was found with X-rays, which hardly see H and put it too near the atom that it is bonded to."], "notes_on_the_results": {"notes": ["DFT reaches this structure both by itself and after a learned potential has taken the relaxation's first steps. No distortion of lower symmetry was looked for, except any that an order of spins or orbitals brings, so the crystal may be unstable against one.", "The strongest bonds, judged by their lengths, form separate C₁₆H₁₆ONBr groups, and the shortest contact between those is H–O at 1.96 Å. Between atoms other than H it is O–N at 2.94 Å.", "No moments survive from a start with parallel spins.", "The band gap is direct, at the zone-boundary point k = (0, 0, 0.5). The conduction bands are as low at Γ, to within 0.01 eV. Here k is in the reciprocal axes of the conventional cell."]}, "run_times": {"relaxation_and_ground_state": ["The learned potential PET-MAD, first guess at the structure, which DFT may not use (70 atoms): 62 s on 4 vCPUs (AMD EPYC).", "r²SCAN+rVV10 single point, 2 runs (70 atoms, 16 k-points, spin-polarised): 20 to 21 s each on 16 vCPUs (AMD EPYC).", "r²SCAN+rVV10 relaxation, 4 runs (70 atoms): from 16 s (16 k-points, 2 steps) to 60 s (16 k-points, 14 steps) on 16 vCPUs (AMD EPYC), summing to 2.4 min.", "r²SCAN+rVV10 single point with band energies, 2 runs (70 atoms, 16 k-points): 19 s (bands at 19 k-points) and 39 s (bands at 47 k-points) on 16 vCPUs (AMD EPYC).", "Together these used 69 vCPU-minutes."]}}